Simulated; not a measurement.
{"formula": "CaBi2O5", "space_group": "Cmcm", "property": "Seebeck coefficient against doping and temperature", "of": {"carriers": "electrons"}, "method": {"name": "Boltzmann equation at a constant relaxation time, on r²SCAN's bands with spin–orbit coupling", "program": "The DFT code and BoltzTraP2 26.3.1", "known_error": "In our tests on six undoped semimetals at 300 K, it had the wrong sign in four, and missed the measured coefficients by 9 to 177 μV/K. In later tests with the DFT code on ScAs and WSi₂, whose bands overlap by over 1 eV, it had the right signs, and missed their small coefficients by up to 7 μV/K. Our only test on a doped crystal whose bands overlap by over 0.1 eV in r²SCAN was Cu₃SbSe₄, which is really a semiconductor, and there it missed measured coefficients by up to 340 μV/K. Our checks add no k-points between the lines that a note describes, so a value can occasionally be off by several times what they show, above all where many bands cross near an edge, as in a supercell."}, "notes": ["Each mass is that of one parabolic band with as many electrons and the same conductivity or Seebeck coefficient. Those are of the electrons alone, and count the undoped crystal's own among them.", "While one sign of carrier conducts, the coefficient depends on how the relaxation time changes with energy, and not on its length. The second set of values has scattering in proportion to the density of states, which in doped crystals missed measurements by more, nearly always falling short, and sometimes had the wrong sign. Among undoped semimetals it had the measured sign in CoSi, NbP, NbAs, TaAs and ScAs, but on r²SCAN's bands not in Fe₂VAl.", "Doping only moves the Fermi level in the static crystal's bands, which is crude at 10²¹ per cm³. Phonon drag and polarons are left out, and whether the crystal can be so doped or so heated isn't calculated."], "caution": "Some of these results are doubtful; see the notes after them.", "values": {"net_doping_per_cm3": [1e+18, 1e+19, 1e+20, 1e+21], "seebeck_coefficient_microvolt_per_K": {"300 K": [-3, -3, -2, -1], "600 K": [-5, -5, -4, -2], "900 K": [-6, -6, -6, -2]}, "seebeck_coefficient_with_scattering_by_density_of_states_microvolt_per_K": {"300 K": [3, 3, 3, 6], "600 K": [2, 2, 3, 4], "900 K": [4, 4, 4, 5]}, "seebeck_coefficient_by_axis_microvolt_per_K": {"a": {"300 K": [-2, -2, -2, -2], "600 K": [-5, -5, -5, -3], "900 K": [-6, -6, -6, -3]}, "b": {"300 K": [10, 9, 9, 4], "600 K": [25, 24, 24, 20], "900 K": [34, 34, 34, 34]}, "c": {"300 K": [-5, -5, -4, 4], "600 K": [-8, -8, -7, 4], "900 K": [-12, -12, -11, 1]}}, "conductivity_over_relaxation_time_1e18_per_ohm_m_s": {"300 K": [180, 180, 180, 180], "600 K": [170, 170, 170, 180], "900 K": [170, 170, 170, 170]}, "conductivity_over_relaxation_time_by_axis_1e18_per_ohm_m_s": {"a": {"300 K": [430, 430, 430, 440], "600 K": [430, 430, 430, 440], "900 K": [430, 430, 430, 430]}, "b": {"300 K": [9.9, 9.9, 9.8, 9.5], "600 K": [10, 10, 10, 9.6], "900 K": [11, 11, 11, 9.8]}, "c": {"300 K": [86, 86, 87, 87], "600 K": [82, 82, 82, 82], "900 K": [77, 77, 77, 78]}}, "undoped_seebeck_coefficient_microvolt_per_K": {"300 K": -3, "600 K": -5, "900 K": -6}, "undoped_seebeck_coefficient_with_scattering_by_density_of_states_microvolt_per_K": {"300 K": 3, "600 K": 2, "900 K": 4}, "undoped_seebeck_coefficient_by_axis_microvolt_per_K": {"a": {"300 K": -2, "600 K": -5, "900 K": -6}, "b": {"300 K": 10, "600 K": 25, "900 K": 34}, "c": {"300 K": -5, "600 K": -8, "900 K": -12}}, "undoped_conductivity_over_relaxation_time_1e18_per_ohm_m_s": {"300 K": 180, "600 K": 170, "900 K": 170}, "undoped_conductivity_over_relaxation_time_by_axis_1e18_per_ohm_m_s": {"a": {"300 K": 430, "600 K": 430, "900 K": 430}, "b": {"300 K": 9.9, "600 K": 10, "900 K": 11}, "c": {"300 K": 86, "600 K": 82, "900 K": 77}}, "undoped_carriers_of_each_sign_per_cm3": {"300 K": 4.3e+21, "600 K": 4.3e+21, "900 K": 4.3e+21}, "fermi_level_above_the_conduction_band_bottom_eV": {"300 K": [0.6, 0.6, 0.61, 0.66], "600 K": [0.6, 0.6, 0.6, 0.66], "900 K": [0.6, 0.6, 0.6, 0.66]}, "conductivity_mass_in_electron_masses": {"300 K": [1.9, 1.9, 1.9, 2.0], "600 K": [1.9, 1.9, 1.9, 2.1], "900 K": [2.0, 2.0, 2.0, 2.1]}, "seebeck_mass_in_electron_masses": {"300 K": [1.1, 1.1, 1.1, 0.84], "600 K": [1.1, 1.1, 1.0, 0.86], "900 K": [1.0, 1.0, 1.0, 0.88]}, "highest_power_factor_over_relaxation_time_1e10_W_per_m_K2_s": {"300 K": 0.12, "600 K": 0.38, "900 K": 0.61}, "doping_at_that_power_factor_per_cm3": {"300 K": 1e+17, "600 K": 1e+17, "900 K": 1e+17}, "seebeck_coefficient_at_that_power_factor_microvolt_per_K": {"300 K": -3, "600 K": -5, "900 K": -6}, "overlap_of_these_bands_eV": 1.42}, "structure": {"cell": {"a": 4.268, "b": 11.043, "c": 11.552}, "sites": [["Ca", "4c", 0, 0.194, 0.25], ["Bi", "8f", 0, 0.1346, 0.5679], ["O", "4c", 0, 0.7906, 0.25], ["O", "8f", 0, 0.0527, 0.1064], ["O", "8f", 0, 0.316, 0.0679]], "relaxed_in": "r²SCAN", "starting_structure": "a calculated one from the Alexandria database"}, "ground_state": {"method": "r²SCAN", "program": "dft", "energy_above_hull_meV_per_atom": 84, "magnetic_order": "none"}, "notes_on_the_results": {"notes": ["The undoped crystal's own electrons and holes change the coefficient by 10 μV/K or more up to 10²¹ per cm³ at 300 K, up to 10²¹ at 600 K and up to 10²¹ at 900 K, and the second set's often at heavier doping and lower temperature too. Those values hang on the overlap, and on giving electrons and holes the same relaxation time. r²SCAN can close a real gap. HSE06 gives these bands no gap.", "The bands have an overlap of 1.42 eV, against an overlap of 1.41 eV without spin–orbit coupling. A narrow gap or an overlap can change much with the method, and these results with it.", "Within 0.3 eV of their bottom, the conduction bands have minima at Γ (one valley).", "The sums count the calculated bands' states within 1.2 eV of the band edges, with BoltzTraP2's limit on the Fermi function's argument (fd._FD_XMAX) set to 60. For the second set, our script finds the mean squared velocity at each energy in bins of 0.005 meV, on up to eight randomly shifted k-meshes.", "BoltzTraP2 interpolated the bands from 3,613 k-points that symmetry leaves distinct, and misses further points in and around the overlap by about 1 meV. The crystal's lattice planes lie up to 11.6 Å apart, so each k-point near a band edge was put on a line of 12 across the zone, at right angles to those planes. As a check, the sums were repeated with lines of half as many, and with a Fourier series that is smoother from one line to the next, and on a coarser mesh of the interpolated bands, each time with other random shifts. That changes the given tables of Seebeck coefficients and conductivities by 2% or less, with a coefficient's size taken as at least 86 μV/K and at most 500.", "If the real crystal has a gap, even HSE06 may leave it too narrow or closed, since the structure was relaxed without one, which can move the bonds that set it.", "The undoped values hang on the overlap, and the coefficient above all on the assumption that electrons and holes have the same relaxation time. At 300, 600 and 900 K the two sets disagree even in its sign, so the bands alone don't settle it.", "The values without an axis are for grains of all orientations side by side. It can conduct under 5% as well along b as it does at best, so the coefficient there is of little use, and a few carriers of the other sign can set it.", "The highest power factor is sought among the dopings of 10¹⁷ to 10²¹ per cm³ that give the coefficient the carriers' own sign, and leave the Fermi level within 0.5 eV of the overlap. At 300, 600 and 900 K it is still rising at one of those limits. At 300, 600 and 900 K its coefficient is under 100 μV/K in size, so the carriers' own conduction of heat would leave a poor thermoelectric.", "The remaining notes are on the crystal's structure and ground state.", "Another structure of this formula, one from the Materials Project in space group Pbca, lies 76 meV per atom below the crystal.", "By the formula's charges, its Bi has a partly filled s shell, so in the real crystal those ions may split into two valences and open a gap. In our tests BaBiO₃, SrBiO₃ and BiO₂ were metals with one Bi site, but had gaps in lower forms with two."]}, "run_times": {"this_property": ["r²SCAN+SOC single point with band energies, 4 runs (16 atoms, 192 k-points): from 39 s (bands at 40 k-points) to 93 s (bands at 246 k-points) on 16 vCPUs (AMD EPYC), summing to 5.1 min.", "r²SCAN+SOC single point with band energies, 12 runs (16 atoms, 192 k-points): from 91 s to 9.6 min (both of those: bands at 240 k-points) on 16 vCPUs (Intel Xeon), summing to 39 min.", "BoltzTraP2, band interpolation and Boltzmann transport, 2 runs (16 atoms, 4 bands, 3,613 irreducible k-points): 2.2 to 2.8 min each on 16 vCPUs (AMD EPYC).", "BoltzTraP2, band interpolation and Boltzmann transport, 2 runs (16 atoms, 4 bands): 89 s (3,613 irreducible k-points) and 95 s (2,577 irreducible k-points) on 4 vCPUs (Intel Xeon).", "BoltzTraP2, band interpolation and search for valleys (16 atoms, 4 bands, 744 irreducible k-points): 17 s on 4 vCPUs (Intel Xeon).", "Together these used 13 vCPU-hours."]}}